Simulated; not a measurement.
{"series": "A metal's adatom takes a ligand from the terrace and desorbs (the metal and its face: Ru on Ru(0001); the atoms of that element that it already has: 1; its other ligands, which are O atoms: 0; the atoms of that element on the cell's terrace: 4)", "what_changes": "the element that it takes", "about": "These values are gathered from the members' own records, and the series may have further members that aren't given here. A pair of members is compared in the methods that have both. The methods disagree on it if two put it in opposite orders, each by more than any stated margin, and it's otherwise too close to tell if one is within that margin. Signs are counted likewise. A percentage is null where the mean size is within the margin. Agreement between methods doesn't show that they're right.", "quantities": [{"quantity": "the barrier to the ligand's uptake, from the lowest earlier minimum, in eV", "methods_and_checks": ["Plane-wave PAW DFT on slabs in the DFT code, with no zero-point terms. A learned potential proposed the structures, r²SCAN+rVV10 converged them, and any other method is a single point on those. This sort of step hasn't been checked against measurements. In a related check of 14 measured bonds of H, O, Cl and I atoms to metals, r²SCAN+rVV10 overbound by a mean 12% (28% in the four with a halogen), where RPBE erred by 5%. RPBE has no dispersion term, so can put a state that dispersion binds, as it does a large adsorbed molecule, far too high. The methods' agreement is therefore also counted without it. Each member's path starts from just one arrangement. So a difference of several tenths of an eV, or as much as a barrier itself, may only reflect the side from which the ligand comes, or a missed path."], "members": [{"member": "O", "note": "Its own record lists a doubt. It counts from a form of the surface 0.27 eV below the prepared one. Its path ends 0.80 eV above the lowest adsorbed product found.", "rev-vdW-DF2": 0.75, "RPBE": 0.77}, {"member": "F", "note": "Its own record lists a doubt.", "r²SCAN+rVV10": 0.43, "rev-vdW-DF2": 0.44, "RPBE": 0.45}, {"member": "Cl", "note": "Its own record lists a doubt. The barrier counts from before a move of 2.6 Å to the path's start, whose own saddle wasn't located. Its path ends 0.70 eV above the lowest adsorbed product found. ", "r²SCAN+rVV10": 0.51, "rev-vdW-DF2": 0.48, "RPBE": 0.47}, {"member": "Br", "note": "Its own record lists a doubt. Its saddle is very loose, or another motion's. Its path ends 0.19 eV above the lowest adsorbed product found. The new bond forms over another saddle than the barrier's, which r²SCAN+rVV10 puts at +0.31 eV from the surface before the step.", "r²SCAN+rVV10": 0.38, "RPBE": 0.74}, {"member": "I", "note": "Its own record lists a doubt. Its path ends 0.52 eV above the lowest adsorbed product found.", "r²SCAN+rVV10": 0.27, "rev-vdW-DF2": 0.25, "RPBE": 0.23}]}, {"quantity": "the reaction energy of the ligand's uptake, to the lowest adsorbed product found, in eV", "methods_and_checks": ["Plane-wave PAW DFT on slabs in the DFT code, with no zero-point terms. A learned potential proposed the structures, r²SCAN+rVV10 converged them, and any other method is a single point on those. This sort of step hasn't been checked against measurements. In a related check of 14 measured bonds of H, O, Cl and I atoms to metals, r²SCAN+rVV10 overbound by a mean 12% (28% in the four with a halogen), where RPBE erred by 5%. RPBE has no dispersion term, so can put a state that dispersion binds, as it does a large adsorbed molecule, far too high. The methods' agreement is therefore also counted without it."], "members": [{"member": "O", "note": "Its own record lists a doubt. It counts from a form of the surface 0.27 eV below the prepared one.", "r²SCAN+rVV10": -0.35, "rev-vdW-DF2": -0.27, "RPBE": 0.1}, {"member": "F", "note": "Its own record lists a doubt. r²SCAN+rVV10 chose that product, and in RPBE the path's end is lower.", "r²SCAN+rVV10": 0.09, "rev-vdW-DF2": 0.3, "RPBE": 0.4}, {"member": "Cl", "note": "Its own record lists a doubt.", "r²SCAN+rVV10": -0.2, "rev-vdW-DF2": -0.15, "RPBE": 0.04}, {"member": "Br", "note": "Its own record lists a doubt.", "r²SCAN+rVV10": -0.15, "rev-vdW-DF2": -0.1, "RPBE": 0.12}, {"member": "I", "note": "Its own record lists a doubt.", "r²SCAN+rVV10": -0.33, "rev-vdW-DF2": -0.3, "RPBE": -0.04}], "agreement": {"margin": 0.03, "all methods but RPBE": {"on_each_member's_sign": {"agree": 5, "disagree": 0}, "on_each_pair's_order": {"agree": 9, "disagree": 0, "too_close_to_tell": 1}}, "all methods": {"on_each_member's_sign": {"agree": 2, "disagree": 3}, "on_each_pair's_order": {"agree": 7, "disagree": 1, "too_close_to_tell": 2}}, "rev-vdW-DF2 against r²SCAN+rVV10": {"on_each_member's_sign": {"agree": 5, "disagree": 0}, "on_each_pair's_order": {"agree": 9, "disagree": 0, "too_close_to_tell": 1}, "mean_difference": 0.084, "mean_absolute_difference_as_percent_of_the_mean_size": 37.5, "mean_absolute_difference_in_changes_between_members_as_percent_of_their_mean_size": 36.8}, "RPBE against r²SCAN+rVV10": {"on_each_member's_sign": {"agree": 2, "disagree": 3}, "on_each_pair's_order": {"agree": 7, "disagree": 1, "too_close_to_tell": 2}, "mean_difference": 0.312, "mean_absolute_difference_as_percent_of_the_mean_size": 139.3, "mean_absolute_difference_in_changes_between_members_as_percent_of_their_mean_size": 43.4}}}, {"quantity": "the desorption energy of the lowest adsorbed product found, in eV", "methods_and_checks": ["Plane-wave PAW DFT on slabs in the DFT code, with no zero-point terms. A learned potential proposed the structures, r²SCAN+rVV10 converged them, and any other method is a single point on those. This sort of step hasn't been checked against measurements. In a related check of 14 measured bonds of H, O, Cl and I atoms to metals, r²SCAN+rVV10 overbound by a mean 12% (28% in the four with a halogen), where RPBE erred by 5%. RPBE has no dispersion term, so can put a state that dispersion binds, as it does a large adsorbed molecule, far too high. The methods' agreement is therefore also counted without it."], "members": [{"member": "O", "note": "Its own record lists a doubt.", "r²SCAN+rVV10": 5.3, "rev-vdW-DF2": 4.85, "RPBE": 3.29}, {"member": "F", "note": "Its own record lists a doubt. r²SCAN+rVV10 chose that product, and in RPBE the path's end is lower.", "r²SCAN+rVV10": 3.96, "rev-vdW-DF2": 4.07, "RPBE": 2.7}, {"member": "Cl", "note": "Its own record lists a doubt.", "r²SCAN+rVV10": 5.02, "rev-vdW-DF2": 5.25, "RPBE": 3.39}, {"member": "Br", "note": "Its own record lists a doubt.", "r²SCAN+rVV10": 5.31, "rev-vdW-DF2": 5.52, "RPBE": 3.53}, {"member": "I", "note": "Its own record lists a doubt.", "r²SCAN+rVV10": 5.86, "rev-vdW-DF2": 6.03, "RPBE": 3.78}], "agreement": {"margin": 0.03, "all methods but RPBE": {"on_each_member's_sign": {"agree": 5, "disagree": 0}, "on_each_pair's_order": {"agree": 8, "disagree": 1, "too_close_to_tell": 1}}, "all methods": {"on_each_member's_sign": {"agree": 5, "disagree": 0}, "on_each_pair's_order": {"agree": 8, "disagree": 1, "too_close_to_tell": 1}}, "rev-vdW-DF2 against r²SCAN+rVV10": {"on_each_member's_sign": {"agree": 5, "disagree": 0}, "on_each_pair's_order": {"agree": 8, "disagree": 1, "too_close_to_tell": 1}, "mean_difference": 0.054, "mean_absolute_difference_as_percent_of_the_mean_size": 4.6, "mean_absolute_difference_in_changes_between_members_as_percent_of_their_mean_size": 35.7}, "RPBE against r²SCAN+rVV10": {"on_each_member's_sign": {"agree": 5, "disagree": 0}, "on_each_pair's_order": {"agree": 8, "disagree": 1, "too_close_to_tell": 1}, "mean_difference": -1.75, "mean_absolute_difference_as_percent_of_the_mean_size": 34.4, "mean_absolute_difference_in_changes_between_members_as_percent_of_their_mean_size": 49.4}}}, {"quantity": "the reaction energy, to the product in the gas, in eV", "methods_and_checks": ["Plane-wave PAW DFT on slabs in the DFT code, with no zero-point terms. A learned potential proposed the structures, r²SCAN+rVV10 converged them, and any other method is a single point on those. This sort of step hasn't been checked against measurements. In a related check of 14 measured bonds of H, O, Cl and I atoms to metals, r²SCAN+rVV10 overbound by a mean 12% (28% in the four with a halogen), where RPBE erred by 5%. RPBE has no dispersion term, so can put a state that dispersion binds, as it does a large adsorbed molecule, far too high. The methods' agreement is therefore also counted without it."], "members": [{"member": "O", "note": "Its own record lists a doubt. It counts from a form of the surface 0.27 eV below the prepared one.", "r²SCAN+rVV10": 4.95, "rev-vdW-DF2": 4.58, "RPBE": 3.39}, {"member": "F", "note": "Its own record lists a doubt.", "r²SCAN+rVV10": 4.05, "rev-vdW-DF2": 4.37, "RPBE": 3.1}, {"member": "Cl", "note": "Its own record lists a doubt.", "r²SCAN+rVV10": 4.82, "rev-vdW-DF2": 5.1, "RPBE": 3.43}, {"member": "Br", "note": "Its own record lists a doubt.", "r²SCAN+rVV10": 5.16, "rev-vdW-DF2": 5.41, "RPBE": 3.64}, {"member": "I", "note": "Its own record lists a doubt.", "r²SCAN+rVV10": 5.53, "rev-vdW-DF2": 5.73, "RPBE": 3.75}], "agreement": {"margin": 0.03, "all methods but RPBE": {"on_each_member's_sign": {"agree": 5, "disagree": 0}, "on_each_pair's_order": {"agree": 9, "disagree": 1}}, "all methods": {"on_each_member's_sign": {"agree": 5, "disagree": 0}, "on_each_pair's_order": {"agree": 9, "disagree": 1}}, "rev-vdW-DF2 against r²SCAN+rVV10": {"on_each_member's_sign": {"agree": 5, "disagree": 0}, "on_each_pair's_order": {"agree": 9, "disagree": 1}, "mean_difference": 0.136, "mean_absolute_difference_as_percent_of_the_mean_size": 5.8, "mean_absolute_difference_in_changes_between_members_as_percent_of_their_mean_size": 44.2}, "RPBE against r²SCAN+rVV10": {"on_each_member's_sign": {"agree": 5, "disagree": 0}, "on_each_pair's_order": {"agree": 9, "disagree": 1}, "mean_difference": -1.44, "mean_absolute_difference_as_percent_of_the_mean_size": 29.4, "mean_absolute_difference_in_changes_between_members_as_percent_of_their_mean_size": 55.5}}}]}